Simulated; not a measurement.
{"formula": "AsP", "space_group": "P3m1", "property": "optical response and colour of a metal", "method": {"name": "r²SCAN+rVV10", "program": "dft", "known_error": "In our tests on 21 metals, its reflectance near 633 nm missed the measured one by 4 percentage points in the median, but by 19 to 28 in copper, TiN and AuAl₂, and in an earlier test by 38 in VN."}, "notes": ["The spectrum is that of independent particles, without local fields or spin–orbit coupling. The free electrons' damping isn't calculated, but taken as 0.1 eV. The transitions between bands are smeared by 0.1 eV, and their lifetimes, which would smooth peaks and dips, are left out.", "A reflectance is a flat surface's at normal incidence, and the colour is that of its mirror reflection in daylight. They and ε are means over polarisations. The film is free-standing and has that mean ε, and the sunlight is AM1.5G. The sphere is far smaller than the wavelength, and a value for a range is a mean over photon energy.", "Local fields would change ε most for light polarised perpendicular to its layers."], "caution": "Some of these results are doubtful; see the notes after them.", "structure": {"cell": {"a": 3.438, "c": 4.575}, "sites": [["As", "1a", 0, 0, 0], ["P", "1b", "1/3", "2/3", 0.2841]], "relaxed_in": "r²SCAN+rVV10", "starting_structure": "a calculated one from the Alexandria database"}, "values": {"unscreened_plasma_energy_of_free_electrons_eV": null, "polarisation_of_plasmon_and_onset": "none, as they are those of the mean ε", "lowest_plasmon_eV": null, "interband_onset_eV": 1.79, "reflectance_percent": {"450 nm": 36, "550 nm": 34, "633 nm": 35, "650 nm": 35}, "permittivity_at_633_nm": {"ε1": 14, "ε2": 3.1}, "interband_ε2": {"0.5 eV": 0.0, "0.75 eV": 0.0, "1 eV": 0.0, "1.25 eV": 0.0, "1.5 eV": 0.01, "2 eV": 3.3, "3 eV": 5.4, "5 eV": 12}, "colour_CIELAB": {"L*": 65, "a*": 1, "b*": -2, "C*": 3}, "sunlight_absorbed_by_an_opaque_piece_percent": 68, "daylight_through_a_10_nm_film_percent": 52, "width_of_hyperbolic_range_eV": 0.0, "absorption_of_a_small_sphere_in_water_um2_per_um3": {"400 to 700 nm": 3.5, "700 to 1350 nm": 0.07}, "mean_interband_ε2_from_800_to_2500_nm": 0.0}, "ground_state": {"method": "r²SCAN+rVV10", "program": "dft", "energy_above_hull_meV_per_atom": 66, "magnetic_order": "none"}, "notes_on_the_results": {"notes": ["In this method it is a semimetal, whose few free carriers depend on how the Fermi level is smeared. Their plasma energy comes out about 1.0 eV (0.9 across c and 1.1 along c), which is too rough to count as a value, and the plasmon gets none either.", "Up to 8 eV, the mean ε₂ of the transitions between bands has a local peak of 27 at 4.0 eV. It first reaches 1 at 1.79 eV.", "At 633 nm, depending on the polarisation, it reflects 37% across c and 31% along c, a contrast of 5 points by the unrounded values.", "The absorption of a small sphere of it in water has no strong, clear peak between 0.5 and 5 eV, but rises to 28 μm² per μm³ by 5 eV. The sphere's plasmon needs ε₁ near −3.5 and a small ε₂.", "From 4.18 eV to 7.26 eV, ε₁ is negative for one polarisation and positive for another, and that is the widest of several such stretches. But to count as hyperbolic it has to be larger in size than ε₂ in both, and no such range is 0.05 eV wide. Within that stretch it comes nearest at 5.73 eV, where ε is −6.7 + 9.4i across c and 7.3 + 9.9i along c.", "The remaining notes are on the crystal's structure and ground state.", "Another structure of this formula, one from the Materials Project in space group C2/m, lies 41 meV per atom below the crystal.", "The ground state's bands, in r²SCAN+rVV10, touch or overlap only slightly, and that functional can close a real gap."]}, "run_times": {"this_property": ["r²SCAN+rVV10 single point with independent-particle optics (2 atoms, 1,690 k-points, 25 bands, k·p interpolation between the k-points): 27 s on 4 vCPUs (Intel Xeon)."]}}